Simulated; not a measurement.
{"formula": "Ba2MnNbO6", "space_group": "I4/mmm", "property": "magnetic ground state among collinear orders", "method": {"name": "r²SCAN+U (U = 1.7 eV on Mn)", "program": "dft", "known_error": "On oxides and halides with a U in our tests, it told rightly whether a magnet has a net moment or is an antiferromagnet in 158 of 184, missed measured ordered moments by 0.3 μB on average, and gave an order to 10 of 11 that really have none. Its competing phases and elements may have used any of our builds. Put on one zero, their energies agreed within 0.13 meV per atom in nine of ten, but about one magnetic run in fifty ended in another state."}, "notes": ["The moments are spins alone, and a site's is that within a sphere whose radius is about 0.4 of its atom's shortest bond.", "A label such as O1 counts that element's sites, in the structure's order.", "In our tests on oxides, the gap in r²SCAN with a U missed measured ones by 0.5 eV on average, and was about as often too wide as too narrow.", "With a U, an order of the d orbitals can distort a crystal far more than it really does."], "caution": "Some of these results are doubtful; see the notes after them.", "structure": {"cell": {"a": 5.599, "c": 8.59}, "sites": [["Ba", "4d", 0, 0.5, 0.25], ["Mn", "2a", 0, 0, 0], ["Nb", "2b", 0, 0, 0.5], ["O", "4e", 0, 0, 0.2709], ["O", "8h", 0.2457, 0.2457, 0]], "relaxed_in": "r²SCAN+U (U = 1.7 eV on Mn)", "starting_structure": "a calculated one from the Materials Project"}, "values": {"magnetic_order": "antiferromagnetic", "kind_of_order_is_decided_in_this_method": true, "net_moment_μB_per_formula_unit": 0.0, "site_moments_μB": {"Mn": [3.34, -3.34], "O1": [0.05, -0.05]}, "list_of_orders": [{"order": "the ground state's order (spins opposed in all of the Mn–Mn pairs at 5.60 Å and half at 5.84 Å)", "energy_meV_per_magnetic_atom": -9.2}, {"order": "spins opposed in half of the Mn–Mn pairs at 5.60 Å and half at 5.84 Å", "energy_meV_per_magnetic_atom": -7.1}, {"order": "spins opposed in none of the Mn–Mn pairs at 5.60 Å and all at 5.84 Å", "energy_meV_per_magnetic_atom": -3.1}, {"order": "parallel spins", "energy_meV_per_magnetic_atom": 0}]}, "ground_state": {"method": "r²SCAN+U", "program": "dft", "energy_above_hull_meV_per_atom": 1}, "notes_on_the_results": {"notes": ["By their coarse meshes of k-points, the list's energies can be several meV off.", "The crystal's relaxation began in space group Fm-3m with 10 atoms in the primitive cell, and didn't keep that symmetry.", "Spins are opposed in all of the Mn–Mn pairs at 5.60 Å and in half at 5.84 Å. The spins form alternating (1 −1 0) layers, 4.0 Å apart. In the usual cubic axes of the undistorted crystal, they are (100) layers.", "This is the lowest state found from four collinear starts. The list's distances and energies, per Mn, are from rougher runs with fewer k-points, on the structure relaxed from parallel spins. With the two compared states relaxed and with the full k-points, this state lies 9.2 meV per Mn below parallel spins.", "The electrons with a U may settle in several states, and this is the lowest that a search found in this cell. The orbitals with a U have less symmetry than the starting structure, and the atoms were free to follow."]}}